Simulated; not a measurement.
{"material": "amorphous Nb₀.₆Hf₀.₄O₁.₄N₀.₆ on 4H-SiC", "family": "amorphous insulators on GaN and silicon carbide", "design": {"channel": "4H-SiC", "host": "Nb", "guest": "Hf", "share": 0.4, "nitrogen": 0.3}, "what": "one cell of amorphous Nb₀.₆Hf₀.₄O₁.₄N₀.₆", "formula": "Hf14Nb21N21O49", "method": "Quenched from the melt with the learned potential PET-MAD, which also gave the vibrations, and relaxed with its cell in r²SCAN (our DFT code). The gap with vibrations is from one snapshot, so its difference from the gap at rest is noisy. A gap is at Γ. It passes over one filled level for every 20 anions, and up to as many empty ones that are spread over fewer than ten atoms. Our DFT code is version 0.2.0, and VASP is version 6.6.1, in our patched build r10. PET-MAD gives forces in two ways, as the gradient of its energy and by a quicker direct prediction, which needn't agree with it. This cell was quenched with the gradient, and the glasses in the method's own check against measurements with the direct forces. The optical permittivity is from r²SCAN in VASP.", "check_against_measurements": {"summary": "Barriers for holes were compared with 18 photoemission values from three groups, mostly of simple oxides on GaN. A change of insulator within one group's values was 0.63 eV off, against 1.03 eV for predicting no change, but among the metal oxides alone it was hardly better than predicting no change. Barriers for electrons failed the same check (1.6 eV off, no better than no change), and oxynitrides, the interface's own dipole and the other properties are unchecked.", "properties": {"barrier for holes": {"bar": "missed, with an error in a change of 0.63 eV, where 0.5 was allowed and predicting no change gives 1.03", "least_change_taken_as_resolved": "0.65 eV"}}, "failed": {"barrier for electrons": "an error in a change of 1.63 eV, against a bar of 0.50 and 1.60 for predicting no change"}}, "known_limit": "Against 12 measured cases on GaN and SiC, ten of this method's conduction edges were within about 0.8 eV, as often high as low. MgO's was about 3 eV too low, and that of an oxide of Al and Ti 1.5 eV too high. So a change in the barrier for electrons between insulators was no better than predicting none.", "caveats": ["By our own rule, a cell is partly crystallised if its cations' strongest Bragg peak is over half a perfect crystal's. Glassy ones have 0.15 to 0.4 of it, and some lie between.", "The hybrid's gaps of these glasses can miss those of real films by about 2 eV either way. Silica's is 9.9 eV against a measured 8.9 (Afanas'ev and Stesmans, 2000), and MgO's barriers on GaN are 2.3 eV for holes and 0.1 for electrons, against a measured 1.2 and 2.8 (Supardan and colleagues, 2019)."], "quench_ps": 14.1, "partly_crystallised": false, "density_g_cm3": 6.26, "optical_permittivity_zz": 5.22, "gap_ev": {"r2scan": 2.41, "hse06": 3.175, "dielectric_dependent_pbe0": 3.489, "dielectric_dependent_pbe0_with_vibrations": 3.25}, "cations": {"Hf": {"anions_around": 6.286, "median_bond_angstrom": 2.116}, "Nb": {"anions_around": 5.238, "median_bond_angstrom": 1.99}}, "largest_force_left_ev_angstrom": 0.048, "structure_from_learned_potential": {"lattice_angstrom": [[11.416, 0.0, 0.0], [0.0, 11.416, 0.0], [0.0, 0.0, 11.416]], "sites_fractional": [["O", 0.7176, 0.8906, 0.3826], ["O", 0.4279, 0.8071, 0.2919], ["O", 0.7906, 0.0531, 0.9315], ["O", 0.9715, 0.0994, 0.65], ["N", 0.5204, 0.057, 0.2571], ["N", 0.9417, 0.8156, 0.1069], ["O", 0.6962, 0.7175, 0.2194], ["Nb", 0.811, 0.7781, 0.7313], ["Nb", 0.693, 0.3214, 0.1914], ["O", 0.5742, 0.1914, 0.749], ["Nb", 0.614, 0.2312, 0.5891], ["O", 0.8938, 0.6736, 0.3189], ["N", 0.9554, 0.434, 0.9268], ["Nb", 0.2823, 0.2488, 0.5535], ["Nb", 0.1278, 0.4939, 0.2722], ["O", 0.3858, 0.9058, 0.8548], ["Hf", 0.4357, 0.0743, 0.8107], ["O", 0.9423, 0.2178, 0.0824], ["N", 0.1408, 0.8237, 0.4925], ["O", 0.3252, 0.1084, 0.6695], ["Hf", 0.7634, 0.5568, 0.3066], ["Hf", 0.9258, 0.2249, 0.2615], ["Nb", 0.3209, 0.7263, 0.2049], ["O", 0.5518, 0.3891, 0.572], ["N", 0.284, 0.5722, 0.2616], ["N", 0.3178, 0.3926, 0.6226], ["Nb", 0.2396, 0.8046, 0.8778], ["O", 0.3101, 0.1515, 0.1989], ["O", 0.777, 0.9585, 0.7002], ["N", 0.3059, 0.6918, 0.7891], ["Hf", 0.7036, 0.2146, 0.8765], ["O", 0.5465, 0.8604, 0.0982], ["O", 0.3631, 0.8246, 0.6058], ["N", 0.1192, 0.2835, 0.5577], ["Nb", 0.946, 0.2494, 0.5862], ["N", 0.3015, 0.2946, 0.3841], ["Hf", 0.3809, 0.9929, 0.5335], ["N", 0.4615, 0.1624, 0.4915], ["O", 0.7405, 0.5854, 0.013], ["Hf", 0.4812, 0.7917, 0.7357], ["N", 0.0602, 0.5697, 0.1371], ["N", 0.1688, 0.813, 0.2426], ["O", 0.7111, 0.3927, 0.8159], ["Nb", 0.1109, 0.5045, 0.931], ["Nb", 0.0088, 0.2488, 0.9444], ["Hf", 0.4498, 0.4836, 0.2402], ["Hf", 0.1291, 0.4741, 0.5926], ["N", 0.0751, 0.5448, 0.4166], ["O", 0.6431, 0.7806, 0.6678], ["N", 0.949, 0.4287, 0.6231], ["Nb", 0.0758, 0.7341, 0.1011], ["O", 0.2748, 0.6007, 0.5584], ["Nb", 0.2022, 0.7475, 0.6219], ["Nb", 0.3302, 0.3247, 0.9813], ["O", 0.2689, 0.7791, 0.048], ["O", 0.8754, 0.2208, 0.8253], ["O", 0.6963, 0.8205, 0.931], ["O", 0.5508, 0.3177, 0.3016], ["N", 0.157, 0.3333, 0.9741], ["O", 0.0874, 0.3225, 0.2621], ["O", 0.624, 0.4955, 0.2027], ["O", 0.1558, 0.8632, 0.7502], ["Nb", 0.6715, 0.9579, 0.0104], ["Hf", 0.6078, 0.6932, 0.0594], ["O", 0.52, 0.674, 0.8969], ["O", 0.6827, 0.0986, 0.5196], ["O", 0.7552, 0.1793, 0.2387], ["O", 0.0547, 0.0995, 0.8933], ["O", 0.9266, 0.8484, 0.8216], ["O", 0.0627, 0.6507, 0.6275], ["Hf", 0.9908, 0.7116, 0.4678], ["Nb", 0.7883, 0.4675, 0.6222], ["N", 0.0528, 0.0792, 0.2763], ["O", 0.1042, 0.6885, 0.9307], ["O", 0.8647, 0.7753, 0.5788], ["O", 0.1461, 0.493, 0.7756], ["O", 0.5187, 0.9677, 0.6791], ["O", 0.4583, 0.6283, 0.1291], ["Nb", 0.1193, 0.9353, 0.3489], ["O", 0.4735, 0.5423, 0.4046], ["N", 0.83, 0.3957, 0.2451], ["Nb", 0.193, 0.1814, 0.2999], ["N", 0.8107, 0.6048, 0.7578], ["Nb", 0.8057, 0.5037, 0.8903], ["O", 0.5193, 0.9211, 0.4535], ["O", 0.3454, 0.1711, 0.9258], ["O", 0.483, 0.601, 0.6817], ["O", 0.4425, 0.3813, 0.8719], ["O", 0.3964, 0.3561, 0.1269], ["Nb", 0.5718, 0.9103, 0.2783], ["Hf", 0.8379, 0.8321, 0.2514], ["Nb", 0.4293, 0.5068, 0.5568], ["Hf", 0.41, 0.5514, 0.8484], ["O", 0.7299, 0.9549, 0.1663], ["Hf", 0.919, 0.0263, 0.7987], ["O", 0.914, 0.22, 0.4339], ["O", 0.6852, 0.2958, 0.0271], ["N", 0.7578, 0.5379, 0.4811], ["O", 0.2888, 0.5136, 0.9705], ["O", 0.5711, 0.0745, 0.9385], ["Hf", 0.6724, 0.9314, 0.5524], ["O", 0.9585, 0.8767, 0.3774], ["Nb", 0.444, 0.1929, 0.3288], ["N", 0.2474, 0.0473, 0.4154], ["N", 0.7662, 0.292, 0.6069]]}, "structure_after_r2scan": {"lattice_angstrom": [[11.451, 0.223, -0.018], [0.223, 11.034, 0.154], [-0.018, 0.154, 11.611]], "sites_fractional": [["O", 0.7277, 0.9115, 0.3618], ["O", 0.4341, 0.7987, 0.2923], ["O", 0.7494, 0.0553, 0.9301], ["O", 0.9794, 0.1194, 0.6804], ["N", 0.5089, 0.0497, 0.2385], ["N", 0.949, 0.8297, 0.1031], ["O", 0.6858, 0.7216, 0.2414], ["Nb", 0.7967, 0.7881, 0.7377], ["Nb", 0.7007, 0.3314, 0.1957], ["O", 0.5781, 0.1844, 0.7434], ["Nb", 0.6318, 0.2269, 0.5888], ["O", 0.8784, 0.6765, 0.3385], ["N", 0.9484, 0.4501, 0.9182], ["Nb", 0.287, 0.2478, 0.5277], ["Nb", 0.1234, 0.4986, 0.2854], ["O", 0.3891, 0.9198, 0.8465], ["Hf", 0.4269, 0.0886, 0.7858], ["O", 0.9376, 0.2391, 0.0966], ["N", 0.1393, 0.8469, 0.4998], ["O", 0.3128, 0.1037, 0.643], ["Hf", 0.7494, 0.5622, 0.3388], ["Hf", 0.928, 0.2248, 0.2744], ["Nb", 0.3237, 0.7218, 0.2113], ["O", 0.5475, 0.3773, 0.5661], ["N", 0.2802, 0.5668, 0.2773], ["N", 0.3216, 0.3866, 0.6022], ["Nb", 0.2714, 0.799, 0.8903], ["O", 0.2724, 0.1763, 0.1257], ["O", 0.7686, 0.979, 0.691], ["N", 0.368, 0.6841, 0.8355], ["Hf", 0.665, 0.2442, 0.8916], ["O", 0.5398, 0.8303, 0.0844], ["O", 0.3664, 0.8182, 0.6128], ["N", 0.1227, 0.2865, 0.5291], ["Nb", 0.9585, 0.2504, 0.5809], ["N", 0.3167, 0.2989, 0.348], ["Hf", 0.3887, 0.9788, 0.5205], ["N", 0.4612, 0.1548, 0.487], ["O", 0.774, 0.6143, 0.0397], ["Hf", 0.4973, 0.7982, 0.7368], ["N", 0.0506, 0.58, 0.1594], ["N", 0.1702, 0.8099, 0.2442], ["O", 0.693, 0.4104, 0.806], ["Nb", 0.1132, 0.4985, 0.9148], ["Nb", 0.9919, 0.2534, 0.9544], ["Hf", 0.4368, 0.4634, 0.2511], ["Hf", 0.1321, 0.4751, 0.5888], ["N", 0.0718, 0.5575, 0.4262], ["O", 0.6431, 0.7809, 0.6443], ["N", 0.957, 0.4265, 0.6295], ["Nb", 0.0811, 0.7381, 0.0997], ["O", 0.2789, 0.6056, 0.5706], ["Nb", 0.2002, 0.7574, 0.6245], ["Nb", 0.3213, 0.3003, 0.9952], ["O", 0.2669, 0.7871, 0.0569], ["O", 0.8462, 0.2312, 0.8545], ["O", 0.6419, 0.8393, 0.8641], ["O", 0.5664, 0.3139, 0.3089], ["N", 0.1455, 0.3331, 0.9831], ["O", 0.0838, 0.3245, 0.2734], ["O", 0.6166, 0.5067, 0.214], ["O", 0.1693, 0.8428, 0.7633], ["Nb", 0.6318, 0.9511, 0.99], ["Hf", 0.6051, 0.6551, 0.0944], ["O", 0.5843, 0.5823, 0.9368], ["O", 0.6835, 0.1043, 0.4944], ["O", 0.7627, 0.1784, 0.2291], ["O", 0.0266, 0.0947, 0.9127], ["O", 0.9012, 0.8576, 0.8349], ["O", 0.0625, 0.6614, 0.6269], ["Hf", 0.9829, 0.7273, 0.474], ["Nb", 0.7949, 0.4687, 0.6465], ["N", 0.0626, 0.0841, 0.2639], ["O", 0.1246, 0.6765, 0.9387], ["O", 0.853, 0.7978, 0.5772], ["O", 0.1501, 0.4835, 0.7654], ["O", 0.5128, 0.9733, 0.6633], ["O", 0.4368, 0.6094, 0.1304], ["Nb", 0.1256, 0.9361, 0.3433], ["O", 0.4796, 0.5461, 0.409], ["N", 0.8238, 0.4015, 0.2718], ["Nb", 0.201, 0.1819, 0.2662], ["N", 0.8034, 0.6145, 0.7744], ["Nb", 0.7877, 0.5139, 0.9135], ["O", 0.5335, 0.9069, 0.4463], ["O", 0.316, 0.1844, 0.8811], ["O", 0.5011, 0.5853, 0.69], ["O", 0.4903, 0.3319, 0.9047], ["O", 0.4179, 0.3462, 0.1259], ["Nb", 0.5755, 0.9013, 0.2702], ["Hf", 0.8389, 0.8327, 0.2401], ["Nb", 0.436, 0.5129, 0.558], ["Hf", 0.4635, 0.5069, 0.8536], ["O", 0.7124, 0.9383, 0.1405], ["Hf", 0.8882, 0.0442, 0.8116], ["O", 0.9126, 0.1921, 0.4407], ["O", 0.7078, 0.3492, 0.0285], ["N", 0.7469, 0.5441, 0.5107], ["O", 0.3095, 0.4723, 0.9397], ["O", 0.5322, 0.0832, 0.9486], ["Hf", 0.691, 0.9278, 0.5343], ["O", 0.9618, 0.8812, 0.3633], ["Nb", 0.4591, 0.1872, 0.3307], ["N", 0.2684, 0.0488, 0.3786], ["N", 0.7767, 0.2887, 0.6144]]}, "run_times": ["r²SCAN and HSE06 on the channel's crystal in our DFT code (8 atoms): 8 s on 16 vCPUs (Intel Xeon).", "melt and quench of the insulator on the channel with PET-MAD, 10 runs (274 atoms): 1,014 to 1,806 s each on 16 vCPUs (AMD EPYC, Intel Xeon).", "r²SCAN relaxation of the stack in our DFT code, 10 runs (370 atoms): 288 to 657 s each on 16 vCPUs (AMD EPYC, Intel Xeon).", "melt, quench and vibrations of the glass with PET-MAD, on its energy's gradient, 6 runs (105 atoms): 4,438 to 4,588 s each on 4 vCPUs (AMD EPYC).", "r²SCAN relaxation of the glass in our DFT code, 6 runs (105 atoms): 163 to 888 s each on 16 vCPUs (AMD EPYC, Intel Xeon).", "levels of the glass in our DFT code, once with HSE06 and twice with dielectric-dependent PBE0, 6 runs (105 atoms): 333 to 577 s each on 16 vCPUs (AMD EPYC, Intel Xeon)."]}